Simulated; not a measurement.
{"material": "monolayer TiS₃ on Ru(11-20)", "family": "contacts to monolayer semiconductors", "design": {"channel": "TiS3", "contact": "Ru", "face": "(11-20)"}, "system": "monolayer TiS₃ on Ru(11-20)", "channel": "TiS₃", "contact": "Ru", "contact_structure": "hcp", "contact_face": "(11-20)", "method": "One unstrained sheet on a slab of the contact, relaxed in r²SCAN+rVV10 by our DFT code, with 0.1 eV of Gaussian smearing, from a structure that the learned potential PET-MAD had chosen and relaxed. The free sheet's HSE06 band edges, with spin–orbit shifts from r²SCAN in VASP, are placed by the electrostatic potential at the sheet's innermost atoms. The values are the cells' weighted mean.", "check_against_measurements": {"summary": "Against published spectra of 18 monolayers on clean conductors (such as those of Bruix et al.), hole barriers were 0.20 eV off (root mean square, and 0.64 at worst), and the change from one channel to another 0.13 eV off, while three monolayer transistors' electron barriers (Xing et al. and Liu et al.) were 0.16 to 0.63 eV under the calculated ones. The change from one contact to another is much less sure: in those spectra it was 0.23 eV off, no better than predicting no change (0.20), and in devices, mostly of thicker flakes that were calculated as one sheet, it was 0.34 eV off against 0.42, a gain that rests on one laboratory's series, with only 5 of 14 large calculated changes measured at half their size or more. One more measured contact gave no result, as its relaxation didn't settle. A later comparison, with one spectrum each of MoSSe, WSSe, PtTe₂, phosphorene, arsenene and PbI₂ (such as that of Sakano et al.), was worse: their hole barriers were 0.38 eV off (0.73 for phosphorene), and a change of channel 0.41 eV, against 0.73 for predicting none. Beyond those, only the dichalcogenides of Mo and W, PtSe₂, InSe and GaSe were compared. The other properties, the metallic compounds and most of the other contacts weren't.", "properties": {"electron barrier": {"bar": "missed, with an error of 0.23 eV in a change of contact in spectra, against 0.20 for predicting no change, though it met the bar in devices and, over all the spectra, for a change of channel", "least_change_taken_as_resolved": "0.45 eV"}, "hole barrier": {"bar": "missed, with an error of 0.23 eV in a change of contact in spectra, against 0.20 for predicting no change, though it met the bar in devices and, over all the spectra, for a change of channel", "least_change_taken_as_resolved": "0.45 eV"}}, "failed": {"a barrier's change between two contacts, against spectra": "an error in a change of 0.23 eV, against a bar of 0.40 and 0.20 for predicting no change, though it beat that against devices"}}, "limits": "This is an ideal, clean and static contact to an undoped sheet, unlike a metal that is evaporated straight onto one. The free sheet's edges are moved rigidly, which leaves out the contact's screening of the gap and the mixing of their states. Barriers read from transistors can be far lower. Only pure Fe, Co and Ni have spin, and no charge density wave is looked for, though a contact's free top layer can relax into one. The sheet can shift one thin slab's work function by up to about 0.3 eV.", "caution": "Some of these results are doubtful; see the notes after them.", "definitions": "The electron barrier is the sheet's conduction edge less the Fermi level, and the hole barrier the Fermi level less its valence edge. The spacing is between the two facing planes of atoms. The work of separation parts the two without letting either relax.", "free_sheet": {"structure": "ZrSe₃ type", "lattice_A": [3.401, 5.006], "ionisation_energy_eV": 5.817, "electron_affinity_eV": 4.702}, "values": {"electron_barrier_eV": 0.072, "hole_barrier_eV": 1.044, "work_function_of_slab_underside_eV": 4.464, "vacuum_level_change_on_adding_sheet_eV": 0.413, "rigid_work_of_separation_J_per_m2": 5.089, "spacing_between_outer_planes_A": 1.684}, "cells": [{"contact_thickness": "6 planes", "contact_strains": [-0.0041, -0.0316], "area_A2": 153.23, "weight": 0.5, "values": {"electron_barrier_eV": 0.045, "hole_barrier_eV": 1.07, "work_function_of_slab_underside_eV": 4.504, "vacuum_level_change_on_adding_sheet_eV": 0.344, "rigid_work_of_separation_J_per_m2": 5.65, "spacing_between_outer_planes_A": 1.616}, "largest_force_eV_per_A": 0.038, "structure_from_learned_potential": {"cell_A": [[-10.203, 0.0, 0.0], [-3.401, -15.018, 0.0], [0.0, 0.0, 28.406]], "symbols": ["Ti", "Ti", "S", "S", "S", "S", "S", "S", "Ti", "Ti", "S", "S", "S", "S", "S", "S", "Ti", "Ti", "S", "S", "S", "S", "S", "S", "Ti", "Ti", "S", "S", "S", "S", "S", "S", "Ti", "Ti", "S", "S", "S", "S", "S", "S", "Ti", "Ti", "S", "S", "S", "S", "S", "S", "Ti", "Ti", "S", "S", "S", "S", "S", "S", "Ti", "Ti", "S", "S", "S", "S", "S", "S", "Ti", "Ti", "S", "S", "S", "S", "S", "S", "Ru", "Ru", "Ru", "Ru", "Ru", "Ru", "Ru", "Ru", "Ru", "Ru", "Ru", "Ru", "Ru", "Ru", "Ru", "Ru", "Ru", "Ru", "Ru", "Ru", "Ru", "Ru", "Ru", "Ru", "Ru", "Ru", "Ru", "Ru", "Ru", "Ru", "Ru", "Ru", "Ru", "Ru", "Ru", "Ru", "Ru", "Ru", "Ru", "Ru", "Ru", "Ru", "Ru", "Ru", "Ru", "Ru", "Ru", "Ru", "Ru", "Ru", "Ru", "Ru", "Ru", "Ru", "Ru", "Ru", "Ru", "Ru", "Ru", "Ru", "Ru", "Ru", "Ru", "Ru", "Ru", "Ru", "Ru", "Ru", "Ru", "Ru", "Ru", "Ru", "Ru", "Ru", "Ru", "Ru", "Ru", "Ru", "Ru", "Ru", "Ru", "Ru", "Ru", "Ru", "Ru", "Ru", "Ru", "Ru", "Ru", "Ru", "Ru", "Ru", "Ru", "Ru", "Ru", "Ru"], "positions_A": [[-18.366, -21.026, 19.883], [-16.594, -18.528, 17.176], [-18.215, -19.689, 15.932], [-16.688, -20.02, 21.398], [-19.886, -17.818, 14.701], [-16.777, -16.991, 21.197], [-18.381, -18.597, 18.894], [-16.628, -21.043, 18.082], [-18.474, -16.075, 19.636], [-16.832, -13.8, 16.808], [-18.205, -14.819, 14.851], [-16.792, -14.956, 21.08], [-18.635, -12.362, 15.831], [-16.74, -12.042, 21.035], [-18.521, -13.693, 18.549], [-16.797, -16.152, 17.868], [-14.986, -21.042, 19.919], [-13.268, -18.796, 17.283], [-14.919, -19.488, 15.521], [-13.271, -20.021, 21.388], [-16.128, -17.156, 15.085], [-13.344, -16.994, 21.186], [-15.005, -18.611, 18.963], [-13.319, -21.11, 18.107], [-15.074, -16.042, 19.674], [-13.346, -13.987, 16.801], [-15.173, -15.126, 15.459], [-13.343, -14.963, 21.039], [-15.113, -12.535, 15.644], [-13.337, -12.037, 20.974], [-15.049, -13.607, 18.552], [-13.422, -16.252, 17.892], [-15.044, -10.872, 19.642], [-13.303, -8.433, 17.164], [-16.288, -9.663, 15.218], [-13.355, -10.013, 21.253], [-14.82, -7.369, 15.561], [-13.282, -7.041, 21.392], [-14.977, -8.414, 18.928], [-13.344, -10.769, 17.858], [-11.583, -21.044, 19.896], [-9.842, -18.747, 17.121], [-11.688, -19.937, 15.728], [-9.872, -20.014, 21.372], [-12.608, -17.479, 15.404], [-9.966, -17.013, 21.174], [-11.553, -18.634, 18.916], [-9.87, -21.054, 18.097], [-11.649, -16.092, 19.595], [-9.916, -14.036, 16.677], [-11.827, -15.322, 15.188], [-9.982, -14.982, 21.012], [-11.62, -12.628, 15.798], [-9.974, -12.02, 21.034], [-11.616, -13.74, 18.492], [-9.929, -16.314, 17.736], [-11.643, -10.818, 19.65], [-9.833, -8.512, 17.162], [-13.161, -10.306, 14.644], [-9.957, -9.993, 21.282], [-11.605, -7.625, 15.487], [-9.874, -7.04, 21.406], [-11.601, -8.423, 18.896], [-9.952, -10.795, 17.961], [-8.252, -10.856, 19.698], [-6.439, -8.403, 17.202], [-9.29, -9.83, 15.062], [-6.526, -10.013, 21.261], [-8.227, -7.425, 15.715], [-6.471, -7.032, 21.38], [-8.178, -8.438, 18.931], [-6.571, -10.828, 17.945], [-8.386, -3.723, 13.715], [-4.23, -1.81, 13.728], [0.032, 0.013, 13.726], [-10.995, -9.261, 13.775], [-6.486, -7.612, 14.141], [-2.38, -5.61, 13.8], [-9.275, -13.164, 13.791], [-5.045, -11.152, 13.782], [-10.868, -2.69, 13.856], [-6.659, -0.638, 13.804], [-5.673, -13.729, 13.761], [-3.158, -8.096, 13.827], [-8.923, -6.3, 13.715], [-4.817, -4.371, 13.687], [-11.632, -11.858, 13.688], [-7.517, -10.063, 13.615], [-10.592, -4.714, 12.339], [-6.39, -2.826, 12.268], [-2.103, -0.956, 12.337], [-2.984, -10.298, 12.298], [-8.947, -8.443, 12.289], [-4.637, -6.556, 12.366], [-11.487, -14.062, 12.344], [-7.244, -12.201, 12.327], [-2.704, -3.482, 12.344], [-8.654, -1.556, 12.298], [-7.764, -14.692, 12.288], [-5.243, -9.025, 12.325], [-11.184, -7.173, 12.321], [-6.905, -5.387, 12.384], [-3.549, -12.827, 12.37], [-9.545, -10.979, 12.351], [-2.551, -5.632, 10.992], [-8.503, -3.754, 10.992], [-4.251, -1.877, 10.992], [-5.102, -11.264, 10.992], [-11.053, -9.386, 10.992], [-6.802, -7.509, 10.992], [-13.604, -15.018, 10.992], [-9.353, -13.141, 10.992], [-4.818, -4.38, 10.992], [-10.77, -2.503, 10.992], [-6.519, -0.626, 10.992], [-7.369, -10.012, 10.992], [-3.118, -8.135, 10.992], [-9.07, -6.258, 10.992], [-5.668, -13.766, 10.992], [-11.62, -11.889, 10.992], [-4.676, -6.57, 9.63], [-10.628, -4.693, 9.63], [-6.377, -2.816, 9.63], [-7.227, -12.202, 9.63], [-2.976, -10.325, 9.63], [-8.928, -8.448, 9.63], [-2.126, -0.939, 9.63], [-11.479, -14.079, 9.63], [-6.944, -5.319, 9.63], [-2.692, -3.442, 9.63], [-8.644, -1.564, 9.63], [-9.495, -10.951, 9.63], [-5.243, -9.073, 9.63], [-11.195, -7.196, 9.63], [-7.794, -14.705, 9.63], [-3.543, -12.828, 9.63], [-6.802, -7.509, 8.275], [-2.551, -5.632, 8.275], [-8.503, -3.754, 8.275], [-9.353, -13.141, 8.275], [-5.102, -11.264, 8.275], [-11.053, -9.386, 8.275], [-4.251, -1.877, 8.275], [-13.604, -15.018, 8.275], [-9.07, -6.258, 8.275], [-4.818, -4.38, 8.275], [-10.77, -2.503, 8.275], [-11.62, -11.889, 8.275], [-7.369, -10.012, 8.275], [-3.118, -8.135, 8.275], [-6.519, -0.626, 8.275], [-5.668, -13.766, 8.275], [-8.928, -8.448, 7.0], [-4.676, -6.57, 7.0], [-10.628, -4.693, 7.0], [-11.479, -14.079, 7.0], [-7.227, -12.202, 7.0], [-2.976, -10.325, 7.0], [-6.377, -2.816, 7.0], [-2.126, -0.939, 7.0], [-11.195, -7.196, 7.0], [-6.944, -5.319, 7.0], [-2.692, -3.442, 7.0], [-3.543, -12.828, 7.0], [-9.495, -10.951, 7.0], [-5.243, -9.073, 7.0], [-8.644, -1.564, 7.0], [-7.794, -14.705, 7.0]]}, "structure_after_dft": {"cell_A": [[-10.203, 0.0, 0.0], [-3.401, -15.018, 0.0], [0.0, 0.0, 28.406]], "symbols": ["Ti", "Ti", "S", "S", "S", "S", "S", "S", "Ti", "Ti", "S", "S", "S", "S", "S", "S", "Ti", "Ti", "S", "S", "S", "S", "S", "S", "Ti", "Ti", "S", "S", "S", "S", "S", "S", "Ti", "Ti", "S", "S", "S", "S", "S", "S", "Ti", "Ti", "S", "S", "S", "S", "S", "S", "Ti", "Ti", "S", "S", "S", "S", "S", "S", "Ti", "Ti", "S", "S", "S", "S", "S", "S", "Ti", "Ti", "S", "S", "S", "S", "S", "S", "Ru", "Ru", "Ru", "Ru", "Ru", "Ru", "Ru", "Ru", "Ru", "Ru", "Ru", "Ru", "Ru", "Ru", "Ru", "Ru", "Ru", "Ru", "Ru", "Ru", "Ru", "Ru", "Ru", "Ru", "Ru", "Ru", "Ru", "Ru", "Ru", "Ru", "Ru", "Ru", "Ru", "Ru", "Ru", "Ru", "Ru", "Ru", "Ru", "Ru", "Ru", "Ru", "Ru", "Ru", "Ru", "Ru", "Ru", "Ru", "Ru", "Ru", "Ru", "Ru", "Ru", "Ru", "Ru", "Ru", "Ru", "Ru", "Ru", "Ru", "Ru", "Ru", "Ru", "Ru", "Ru", "Ru", "Ru", "Ru", "Ru", "Ru", "Ru", "Ru", "Ru", "Ru", "Ru", "Ru", "Ru", "Ru", "Ru", "Ru", "Ru", "Ru", "Ru", "Ru", "Ru", "Ru", "Ru", "Ru", "Ru", "Ru", "Ru", "Ru", "Ru", "Ru", "Ru", "Ru"], "positions_A": [[-18.673, -20.836, 19.912], [-16.862, -18.341, 17.244], [-18.597, -19.346, 16.109], [-16.952, -19.807, 21.395], [-20.008, -17.647, 14.576], [-17.093, -16.857, 21.24], [-18.681, -18.32, 18.962], [-16.935, -20.882, 18.133], [-18.787, -15.816, 19.788], [-17.214, -13.336, 17.197], [-17.895, -14.665, 14.636], [-17.072, -14.824, 21.293], [-19.083, -12.543, 15.941], [-17.116, -11.781, 21.44], [-18.776, -13.287, 19.086], [-17.13, -15.783, 17.951], [-15.232, -20.841, 19.92], [-13.583, -18.394, 17.08], [-15.159, -19.562, 15.709], [-13.534, -19.792, 21.403], [-16.249, -17.057, 15.356], [-13.713, -16.846, 21.265], [-15.221, -18.35, 18.948], [-13.579, -20.875, 18.084], [-15.384, -15.81, 19.747], [-13.883, -13.265, 17.249], [-14.734, -14.632, 15.501], [-13.689, -14.815, 21.271], [-15.644, -12.309, 15.696], [-13.767, -11.782, 21.417], [-15.515, -13.26, 18.978], [-13.674, -15.82, 17.957], [-15.448, -10.751, 19.884], [-13.342, -8.256, 17.695], [-16.25, -9.322, 15.293], [-13.747, -9.748, 21.404], [-14.912, -6.638, 14.573], [-13.551, -6.825, 21.42], [-15.386, -8.28, 18.968], [-13.733, -10.712, 18.106], [-11.885, -20.839, 19.868], [-10.193, -18.303, 17.234], [-11.81, -19.454, 15.904], [-10.166, -19.802, 21.376], [-12.761, -16.957, 15.02], [-10.305, -16.872, 21.232], [-11.93, -18.334, 18.917], [-10.151, -20.851, 18.117], [-12.0, -15.835, 19.769], [-10.379, -13.247, 17.555], [-11.44, -14.286, 14.481], [-10.292, -14.839, 21.294], [-12.043, -12.317, 16.12], [-10.33, -11.867, 21.426], [-12.174, -13.307, 19.075], [-10.289, -15.79, 17.859], [-12.021, -10.797, 19.952], [-10.087, -8.385, 17.021], [-13.273, -10.304, 14.516], [-10.318, -9.837, 21.508], [-12.088, -7.911, 15.78], [-10.136, -6.81, 21.425], [-11.678, -8.331, 19.149], [-10.316, -10.786, 18.183], [-8.61, -10.789, 19.944], [-6.947, -8.233, 17.287], [-9.3, -9.869, 15.154], [-6.915, -9.744, 21.404], [-8.409, -7.212, 15.651], [-6.775, -6.82, 21.394], [-8.57, -8.328, 18.984], [-6.963, -10.768, 18.086], [-8.498, -3.686, 13.691], [-4.17, -1.822, 13.678], [0.066, -0.162, 13.648], [-10.927, -9.311, 13.746], [-6.77, -7.563, 13.838], [-2.312, -5.499, 13.749], [-9.222, -13.09, 13.694], [-5.085, -11.128, 13.694], [-11.168, -2.886, 14.047], [-6.484, -0.609, 13.516], [-5.684, -13.742, 13.676], [-3.05, -8.07, 13.642], [-9.142, -6.288, 13.607], [-4.88, -4.381, 13.782], [-11.684, -11.958, 13.784], [-7.539, -10.069, 13.695], [-10.617, -4.689, 12.236], [-6.373, -2.86, 12.209], [-2.102, -0.986, 12.277], [-2.964, -10.336, 12.237], [-8.944, -8.461, 12.25], [-4.671, -6.538, 12.263], [-11.506, -14.057, 12.202], [-7.249, -12.171, 12.252], [-2.744, -3.47, 12.235], [-8.594, -1.571, 12.201], [-7.714, -14.673, 12.217], [-5.23, -9.034, 12.255], [-11.166, -7.173, 12.267], [-6.976, -5.348, 12.32], [-3.562, -12.829, 12.318], [-9.531, -10.952, 12.273], [-2.551, -5.632, 10.932], [-8.503, -3.754, 10.932], [-4.251, -1.877, 10.932], [-5.102, -11.264, 10.932], [-11.053, -9.386, 10.932], [-6.802, -7.509, 10.932], [-13.604, -15.018, 10.932], [-9.353, -13.141, 10.932], [-4.818, -4.38, 10.932], [-10.77, -2.503, 10.932], [-6.519, -0.626, 10.932], [-7.369, -10.012, 10.932], [-3.118, -8.135, 10.932], [-9.07, -6.258, 10.932], [-5.668, -13.766, 10.932], [-11.62, -11.889, 10.932], [-4.676, -6.57, 9.552], [-10.628, -4.693, 9.552], [-6.377, -2.816, 9.552], [-7.227, -12.202, 9.552], [-2.976, -10.325, 9.552], [-8.928, -8.448, 9.552], [-2.126, -0.939, 9.552], [-11.479, -14.079, 9.552], [-6.944, -5.319, 9.552], [-2.692, -3.442, 9.552], [-8.644, -1.564, 9.552], [-9.495, -10.951, 9.552], [-5.243, -9.073, 9.552], [-11.195, -7.196, 9.552], [-7.794, -14.705, 9.552], [-3.543, -12.828, 9.552], [-6.802, -7.509, 8.196], [-2.551, -5.632, 8.196], [-8.503, -3.754, 8.196], [-9.353, -13.141, 8.196], [-5.102, -11.264, 8.196], [-11.053, -9.386, 8.196], [-4.251, -1.877, 8.196], [-13.604, -15.018, 8.196], [-9.07, -6.258, 8.196], [-4.818, -4.38, 8.196], [-10.77, -2.503, 8.196], [-11.62, -11.889, 8.196], [-7.369, -10.012, 8.196], [-3.118, -8.135, 8.196], [-6.519, -0.626, 8.196], [-5.668, -13.766, 8.196], [-8.928, -8.448, 6.894], [-4.676, -6.57, 6.894], [-10.628, -4.693, 6.894], [-11.479, -14.079, 6.894], [-7.227, -12.202, 6.894], [-2.976, -10.325, 6.894], [-6.377, -2.816, 6.894], [-2.126, -0.939, 6.894], [-11.195, -7.196, 6.894], [-6.944, -5.319, 6.894], [-2.692, -3.442, 6.894], [-3.543, -12.828, 6.894], [-9.495, -10.951, 6.894], [-5.243, -9.073, 6.894], [-8.644, -1.564, 6.894], [-7.794, -14.705, 6.894]]}}, {"contact_thickness": "7 planes", "contact_strains": [-0.0041, -0.0316], "area_A2": 153.23, "weight": 0.5, "values": {"electron_barrier_eV": 0.098, "hole_barrier_eV": 1.017, "work_function_of_slab_underside_eV": 4.425, "vacuum_level_change_on_adding_sheet_eV": 0.482, "rigid_work_of_separation_J_per_m2": 4.528, "spacing_between_outer_planes_A": 1.752}, "largest_force_eV_per_A": 0.039, "structure_from_learned_potential": {"cell_A": [[-10.203, 0.0, 0.0], [-3.401, -15.018, 0.0], [0.0, 0.0, 29.817]], "symbols": ["Ti", "Ti", "S", "S", "S", "S", "S", "S", "Ti", "Ti", "S", "S", "S", "S", "S", "S", "Ti", "Ti", "S", "S", "S", "S", "S", "S", "Ti", "Ti", "S", "S", "S", "S", "S", "S", "Ti", "Ti", "S", "S", "S", "S", "S", "S", "Ti", "Ti", "S", "S", "S", "S", "S", "S", "Ti", "Ti", "S", "S", "S", "S", "S", "S", "Ti", "Ti", "S", "S", "S", "S", "S", "S", "Ti", "Ti", "S", "S", "S", "S", "S", "S", "Ru", "Ru", "Ru", "Ru", "Ru", "Ru", "Ru", "Ru", "Ru", "Ru", "Ru", "Ru", "Ru", "Ru", "Ru", "Ru", "Ru", "Ru", "Ru", "Ru", "Ru", "Ru", "Ru", "Ru", "Ru", "Ru", "Ru", "Ru", "Ru", "Ru", "Ru", "Ru", "Ru", "Ru", "Ru", "Ru", "Ru", "Ru", "Ru", "Ru", "Ru", "Ru", "Ru", "Ru", "Ru", "Ru", "Ru", "Ru", "Ru", "Ru", "Ru", "Ru", "Ru", "Ru", "Ru", "Ru", "Ru", "Ru", "Ru", "Ru", "Ru", "Ru", "Ru", "Ru", "Ru", "Ru", "Ru", "Ru", "Ru", "Ru", "Ru", "Ru", "Ru", "Ru", "Ru", "Ru", "Ru", "Ru", "Ru", "Ru", "Ru", "Ru", "Ru", "Ru", "Ru", "Ru", "Ru", "Ru", "Ru", "Ru", "Ru", "Ru", "Ru", "Ru", "Ru", "Ru", "Ru", "Ru", "Ru", "Ru", "Ru", "Ru", "Ru", "Ru", "Ru", "Ru", "Ru", "Ru", "Ru", "Ru", "Ru", "Ru"], "positions_A": [[-15.186, -16.542, 21.172], [-13.664, -14.047, 18.476], [-14.758, -15.44, 16.473], [-13.515, -15.543, 22.709], [-15.447, -12.818, 17.089], [-13.482, -12.592, 22.793], [-15.284, -14.051, 20.263], [-13.463, -16.524, 19.412], [-15.148, -11.586, 21.292], [-13.258, -9.098, 18.472], [-14.904, -9.971, 16.984], [-13.451, -10.551, 22.791], [-15.785, -7.393, 16.989], [-13.416, -7.611, 22.7], [-14.986, -9.102, 20.333], [-13.462, -11.57, 19.454], [-11.787, -16.542, 21.244], [-10.263, -14.153, 18.726], [-11.109, -15.755, 16.993], [-10.091, -15.537, 22.751], [-12.005, -13.178, 17.003], [-10.101, -12.586, 22.802], [-11.943, -14.043, 20.348], [-10.015, -16.564, 19.527], [-11.779, -11.556, 21.297], [-9.84, -9.15, 18.548], [-11.475, -10.329, 17.09], [-10.066, -10.549, 22.817], [-12.145, -7.696, 16.48], [-10.07, -7.604, 22.723], [-11.641, -9.095, 20.262], [-10.073, -11.556, 19.58], [-11.74, -6.603, 21.173], [-9.982, -4.079, 18.599], [-11.904, -5.067, 17.098], [-10.08, -5.567, 22.692], [-11.609, -3.049, 17.103], [-10.096, -2.56, 22.682], [-11.759, -4.062, 20.292], [-10.016, -6.63, 19.374], [-8.354, -16.545, 21.279], [-6.881, -13.999, 18.551], [-7.708, -14.867, 16.044], [-6.652, -15.549, 22.73], [-8.734, -12.885, 17.43], [-6.66, -12.598, 22.816], [-8.442, -14.058, 20.387], [-6.71, -16.508, 19.378], [-8.361, -11.571, 21.344], [-6.458, -8.998, 18.704], [-7.993, -10.281, 17.427], [-6.625, -10.559, 22.798], [-9.006, -8.284, 16.043], [-6.633, -7.616, 22.736], [-8.276, -9.086, 20.377], [-6.652, -11.588, 19.576], [-8.369, -6.6, 21.27], [-6.653, -4.069, 18.582], [-8.512, -5.24, 16.995], [-6.648, -5.58, 22.74], [-8.189, -2.822, 17.205], [-6.677, -2.556, 22.748], [-8.344, -4.062, 20.357], [-6.707, -6.578, 19.513], [-4.937, -6.602, 21.234], [-3.324, -4.048, 18.604], [-5.114, -5.312, 17.202], [-3.232, -5.575, 22.682], [-4.798, -2.895, 16.995], [-3.244, -2.569, 22.69], [-4.972, -4.07, 20.357], [-3.254, -6.612, 19.409], [-8.464, -3.745, 15.112], [-4.246, -1.887, 15.0], [0.885, 0.068, 15.679], [-11.117, -9.241, 15.08], [-6.695, -7.553, 15.045], [-2.516, -5.862, 15.088], [-9.206, -13.105, 15.184], [-5.074, -11.348, 15.171], [-10.794, -2.263, 15.09], [-6.613, -0.58, 15.039], [-5.609, -13.909, 15.079], [-3.973, -8.198, 15.668], [-9.064, -6.245, 15.0], [-4.848, -4.39, 15.109], [-11.642, -11.812, 15.177], [-7.51, -10.045, 15.192], [-10.611, -4.626, 13.761], [-6.391, -2.812, 13.722], [-2.17, -0.986, 13.615], [-3.002, -10.306, 13.741], [-8.933, -8.471, 13.652], [-4.676, -6.599, 13.708], [-11.429, -14.009, 13.664], [-7.207, -12.165, 13.761], [-2.702, -3.509, 13.76], [-8.639, -1.538, 13.71], [-7.787, -14.681, 13.653], [-5.291, -9.142, 13.664], [-11.146, -7.149, 13.616], [-6.926, -5.323, 13.724], [-3.511, -12.853, 13.741], [-9.516, -10.986, 13.765], [-2.551, -5.632, 12.362], [-8.503, -3.754, 12.362], [-4.251, -1.877, 12.362], [-5.102, -11.264, 12.362], [-11.053, -9.386, 12.362], [-6.802, -7.509, 12.362], [-13.604, -15.018, 12.362], [-9.353, -13.141, 12.362], [-4.818, -4.38, 12.362], [-10.77, -2.503, 12.362], [-6.519, -0.626, 12.362], [-7.369, -10.012, 12.362], [-3.118, -8.135, 12.362], [-9.07, -6.258, 12.362], [-5.668, -13.766, 12.362], [-11.62, -11.889, 12.362], [-4.676, -6.57, 11.002], [-10.628, -4.693, 11.002], [-6.377, -2.816, 11.002], [-7.227, -12.202, 11.002], [-2.976, -10.325, 11.002], [-8.928, -8.448, 11.002], [-2.126, -0.939, 11.002], [-11.479, -14.079, 11.002], [-6.944, -5.319, 11.002], [-2.692, -3.442, 11.002], [-8.644, -1.564, 11.002], [-9.495, -10.951, 11.002], [-5.243, -9.073, 11.002], [-11.195, -7.196, 11.002], [-7.794, -14.705, 11.002], [-3.543, -12.828, 11.002], [-6.802, -7.509, 9.623], [-2.551, -5.632, 9.623], [-8.503, -3.754, 9.623], [-9.353, -13.141, 9.623], [-5.102, -11.264, 9.623], [-11.053, -9.386, 9.623], [-4.251, -1.877, 9.623], [-13.604, -15.018, 9.623], [-9.07, -6.258, 9.623], [-4.818, -4.38, 9.623], [-10.77, -2.503, 9.623], [-11.62, -11.889, 9.623], [-7.369, -10.012, 9.623], [-3.118, -8.135, 9.623], [-6.519, -0.626, 9.623], [-5.668, -13.766, 9.623], [-8.928, -8.448, 8.274], [-4.676, -6.57, 8.274], [-10.628, -4.693, 8.274], [-11.479, -14.079, 8.274], [-7.227, -12.202, 8.274], [-2.976, -10.325, 8.274], [-6.377, -2.816, 8.274], [-2.126, -0.939, 8.274], [-11.195, -7.196, 8.274], [-6.944, -5.319, 8.274], [-2.692, -3.442, 8.274], [-3.543, -12.828, 8.274], [-9.495, -10.951, 8.274], [-5.243, -9.073, 8.274], [-8.644, -1.564, 8.274], [-7.794, -14.705, 8.274], [-11.053, -9.386, 7.0], [-6.802, -7.509, 7.0], [-2.551, -5.632, 7.0], [-13.604, -15.018, 7.0], [-9.353, -13.141, 7.0], [-5.102, -11.264, 7.0], [-8.503, -3.754, 7.0], [-4.251, -1.877, 7.0], [-3.118, -8.135, 7.0], [-9.07, -6.258, 7.0], [-4.818, -4.38, 7.0], [-5.668, -13.766, 7.0], [-11.62, -11.889, 7.0], [-7.369, -10.012, 7.0], [-10.77, -2.503, 7.0], [-6.519, -0.626, 7.0]]}, "structure_after_dft": {"cell_A": [[-10.203, 0.0, 0.0], [-3.401, -15.018, 0.0], [0.0, 0.0, 29.817]], "symbols": ["Ti", "Ti", "S", "S", "S", "S", "S", "S", "Ti", "Ti", "S", "S", "S", "S", "S", "S", "Ti", "Ti", "S", "S", "S", "S", "S", "S", "Ti", "Ti", "S", "S", "S", "S", "S", "S", "Ti", "Ti", "S", "S", "S", "S", "S", "S", "Ti", "Ti", "S", "S", "S", "S", "S", "S", "Ti", "Ti", "S", "S", "S", "S", "S", "S", "Ti", "Ti", "S", "S", "S", "S", "S", "S", "Ti", "Ti", "S", "S", "S", "S", "S", "S", "Ru", "Ru", "Ru", "Ru", "Ru", "Ru", "Ru", "Ru", "Ru", "Ru", "Ru", "Ru", "Ru", "Ru", "Ru", "Ru", "Ru", "Ru", "Ru", "Ru", "Ru", "Ru", "Ru", "Ru", "Ru", "Ru", "Ru", "Ru", "Ru", "Ru", "Ru", "Ru", "Ru", "Ru", "Ru", "Ru", "Ru", "Ru", "Ru", "Ru", "Ru", "Ru", "Ru", "Ru", "Ru", "Ru", "Ru", "Ru", "Ru", "Ru", "Ru", "Ru", "Ru", "Ru", "Ru", "Ru", "Ru", "Ru", "Ru", "Ru", "Ru", "Ru", "Ru", "Ru", "Ru", "Ru", "Ru", "Ru", "Ru", "Ru", "Ru", "Ru", "Ru", "Ru", "Ru", "Ru", "Ru", "Ru", "Ru", "Ru", "Ru", "Ru", "Ru", "Ru", "Ru", "Ru", "Ru", "Ru", "Ru", "Ru", "Ru", "Ru", "Ru", "Ru", "Ru", "Ru", "Ru", "Ru", "Ru", "Ru", "Ru", "Ru", "Ru", "Ru", "Ru", "Ru", "Ru", "Ru", "Ru", "Ru", "Ru", "Ru"], "positions_A": [[-15.182, -16.552, 21.161], [-13.654, -14.043, 18.532], [-14.797, -15.485, 16.42], [-13.495, -15.55, 22.69], [-15.425, -12.834, 17.126], [-13.479, -12.595, 22.829], [-15.282, -14.058, 20.309], [-13.46, -16.522, 19.4], [-15.144, -11.587, 21.325], [-13.271, -9.109, 18.532], [-14.822, -9.988, 16.988], [-13.444, -10.553, 22.828], [-15.764, -7.447, 16.988], [-13.429, -7.598, 22.688], [-14.992, -9.112, 20.364], [-13.462, -11.575, 19.496], [-11.776, -16.545, 21.22], [-10.271, -14.13, 18.695], [-11.153, -15.704, 16.989], [-10.077, -15.536, 22.723], [-12.1, -13.163, 16.991], [-10.086, -12.588, 22.813], [-11.933, -14.038, 20.366], [-10.002, -16.56, 19.495], [-11.78, -11.562, 21.324], [-9.901, -9.199, 18.535], [-11.5, -10.317, 17.126], [-10.043, -10.551, 22.816], [-12.124, -7.666, 16.422], [-10.083, -7.596, 22.715], [-11.642, -9.092, 20.307], [-10.101, -11.582, 19.584], [-11.742, -6.598, 21.16], [-9.984, -4.105, 18.607], [-11.916, -5.07, 17.115], [-10.087, -5.557, 22.699], [-11.605, -3.062, 17.115], [-10.081, -2.569, 22.672], [-11.761, -4.066, 20.291], [-10.024, -6.637, 19.367], [-8.346, -16.556, 21.26], [-6.819, -13.952, 18.538], [-7.672, -14.86, 16.03], [-6.637, -15.553, 22.716], [-8.729, -12.886, 17.422], [-6.677, -12.597, 22.816], [-8.438, -14.07, 20.368], [-6.697, -16.513, 19.368], [-8.36, -11.574, 21.312], [-6.449, -9.022, 18.69], [-7.992, -10.27, 17.421], [-6.635, -10.56, 22.814], [-9.047, -8.292, 16.033], [-6.644, -7.614, 22.722], [-8.281, -9.08, 20.365], [-6.619, -11.569, 19.584], [-8.374, -6.593, 21.258], [-6.66, -4.067, 18.557], [-8.483, -5.243, 17.022], [-6.648, -5.578, 22.742], [-8.232, -2.799, 17.248], [-6.671, -2.554, 22.744], [-8.335, -4.064, 20.357], [-6.718, -6.59, 19.493], [-4.944, -6.604, 21.219], [-3.335, -4.028, 18.607], [-5.086, -5.333, 17.247], [-3.238, -5.563, 22.671], [-4.836, -2.89, 17.022], [-3.232, -2.575, 22.701], [-4.984, -4.068, 20.357], [-3.26, -6.628, 19.4], [-8.417, -3.72, 15.135], [-4.259, -1.887, 15.03], [0.826, 0.091, 15.64], [-11.107, -9.269, 15.075], [-6.678, -7.526, 15.077], [-2.534, -5.83, 15.088], [-9.206, -13.097, 15.198], [-5.048, -11.336, 15.173], [-10.786, -2.305, 15.087], [-6.643, -0.608, 15.075], [-5.617, -13.884, 15.075], [-3.938, -8.225, 15.637], [-9.062, -6.247, 15.031], [-4.903, -4.414, 15.135], [-11.673, -11.818, 15.172], [-7.516, -10.056, 15.198], [-10.616, -4.643, 13.755], [-6.402, -2.812, 13.714], [-2.161, -0.98, 13.639], [-3.009, -10.317, 13.74], [-8.931, -8.465, 13.657], [-4.69, -6.585, 13.694], [-11.412, -14.007, 13.68], [-7.226, -12.182, 13.743], [-2.705, -3.492, 13.756], [-8.631, -1.549, 13.694], [-7.791, -14.688, 13.656], [-5.31, -9.146, 13.68], [-11.16, -7.154, 13.639], [-6.919, -5.322, 13.714], [-3.509, -12.835, 13.74], [-9.496, -10.97, 13.743], [-2.551, -5.632, 12.372], [-8.503, -3.754, 12.372], [-4.251, -1.877, 12.372], [-5.102, -11.264, 12.372], [-11.053, -9.386, 12.372], [-6.802, -7.509, 12.372], [-13.604, -15.018, 12.372], [-9.353, -13.141, 12.372], [-4.818, -4.38, 12.372], [-10.77, -2.503, 12.372], [-6.519, -0.626, 12.372], [-7.369, -10.012, 12.372], [-3.118, -8.135, 12.372], [-9.07, -6.258, 12.372], [-5.668, -13.766, 12.372], [-11.62, -11.889, 12.372], [-4.676, -6.57, 11.014], [-10.628, -4.693, 11.014], [-6.377, -2.816, 11.014], [-7.227, -12.202, 11.014], [-2.976, -10.325, 11.014], [-8.928, -8.448, 11.014], [-2.126, -0.939, 11.014], [-11.479, -14.079, 11.014], [-6.944, -5.319, 11.014], [-2.692, -3.442, 11.014], [-8.644, -1.564, 11.014], [-9.495, -10.951, 11.014], [-5.243, -9.073, 11.014], [-11.195, -7.196, 11.014], [-7.794, -14.705, 11.014], [-3.543, -12.828, 11.014], [-6.802, -7.509, 9.624], [-2.551, -5.632, 9.624], [-8.503, -3.754, 9.624], [-9.353, -13.141, 9.624], [-5.102, -11.264, 9.624], [-11.053, -9.386, 9.624], [-4.251, -1.877, 9.624], [-13.604, -15.018, 9.624], [-9.07, -6.258, 9.624], [-4.818, -4.38, 9.624], [-10.77, -2.503, 9.624], [-11.62, -11.889, 9.624], [-7.369, -10.012, 9.624], [-3.118, -8.135, 9.624], [-6.519, -0.626, 9.624], [-5.668, -13.766, 9.624], [-8.928, -8.448, 8.279], [-4.676, -6.57, 8.279], [-10.628, -4.693, 8.279], [-11.479, -14.079, 8.279], [-7.227, -12.202, 8.279], [-2.976, -10.325, 8.279], [-6.377, -2.816, 8.279], [-2.126, -0.939, 8.279], [-11.195, -7.196, 8.279], [-6.944, -5.319, 8.279], [-2.692, -3.442, 8.279], [-3.543, -12.828, 8.279], [-9.495, -10.951, 8.279], [-5.243, -9.073, 8.279], [-8.644, -1.564, 8.279], [-7.794, -14.705, 8.279], [-11.053, -9.386, 6.974], [-6.802, -7.509, 6.974], [-2.551, -5.632, 6.974], [-13.604, -15.018, 6.974], [-9.353, -13.141, 6.974], [-5.102, -11.264, 6.974], [-8.503, -3.754, 6.974], [-4.251, -1.877, 6.974], [-3.118, -8.135, 6.974], [-9.07, -6.258, 6.974], [-4.818, -4.38, 6.974], [-5.668, -13.766, 6.974], [-11.62, -11.889, 6.974], [-7.369, -10.012, 6.974], [-10.77, -2.503, 6.974], [-6.519, -0.626, 6.974]]}}], "notes_on_the_results": {"notes": ["in the first cell, the contact's top atoms have rearranged, by up to 0.56 Å over the learned potential's relaxation and DFT's, while the slab's underside was held flat, so the barriers and the step in the vacuum level include any change that this makes in the contact", "in the first cell, the atoms of the sheet's lowest plane lie from 0.76 to 2.40 Å over the contact's top plane, and the barriers are means over places that differ by up to 0.25 eV", "in the second cell, the contact's top atoms have rearranged, by up to 0.83 Å over the learned potential's relaxation and DFT's, while the slab's underside was held flat, so the barriers and the step in the vacuum level include any change that this makes in the contact", "in the second cell, the atoms of the sheet's lowest plane lie from 0.85 to 2.25 Å over the contact's top plane, and the barriers are means over places that differ by up to 0.15 eV", "in the slab's own method the sheet's conduction edge lies at −0.30 eV from the Fermi level, so with 0.1 eV of smearing electrons enter that band and hold the Fermi level there; the electron barrier uses HSE06's edge with its spin–orbit shift, which lies at +0.37 eV from that one", "a bond in the sheet has changed by over 10%, so the barriers only say where the free sheet's edges would lie"]}, "run_times": ["starting structure from the learned potential PET-MAD, 2 runs (168 to 184 atoms): 241 to 283 s each on 16 vCPUs (AMD EPYC).", "r²SCAN+rVV10 relaxation in our DFT code, 4 runs (168 to 184 atoms): 921 to 3,353 s each on 60 vCPUs (AMD EPYC).", "r²SCAN+rVV10 single point in our DFT code, 2 runs (168 to 184 atoms): 367 to 416 s each on 60 vCPUs (AMD EPYC).", "r²SCAN+rVV10 single points on the whole and its two parts in our DFT code, 2 runs (168 to 184 atoms): 231 to 445 s each on 60 vCPUs (AMD EPYC)."]}